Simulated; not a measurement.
{"formula": "ScTaFe2", "space_group": "P4/mmm", "property": "magnetocrystalline anisotropy and orbital moments", "method": {"name": "r²SCAN with spin–orbit coupling, in the projected form, by second variation, summed by tetrahedra", "program": "dft", "known_error": "On 20 ferromagnetic metals in our tests, given their measured structures and orders, it had the measured easy direction for 16 and the anisotropy constant within a factor of two for 10, but another order can reverse its sign. r²SCAN has no unique form for spins that can tilt. On 60 random magnets with small cells, in the DFT code but with smearing, older PAW data and coarser k-meshes, the spin–orbit part in its multicollinear form, which we trust less, differed from the projected form's by a median of 21%, and had the other sign for 6. In the projected form, second variation came within 10% of self-consistent runs for 56 of the 58 of those that had both."}, "notes": ["In the calculated order, spins are opposed in all of the Fe–Fe pairs at 2.85 Å and in none at 3.07 Å. The real crystal's pattern can be another.", "With so heavy an element, second variation can be a third off a self-consistent result.", "The anisotropy is for 0 K, and includes the dipolar energy. We haven't tested the orbital moments against measurements.", "The remaining notes are on the crystal's structure and ground state.", "r²SCAN puts the magnetic metals Cr, Fe and Co too low in energy beside many of their compounds, so one that has been made can seem unstable, most of all where that element is among its competing phases.", "r²SCAN can give a metal moments that are too large, or that the real one lacks, and can choose the wrong order."], "structure": {"cell": {"a": 3.073, "c": 6.199}, "sites": [["Sc", "1a", 0, 0, 0], ["Ta", "1b", 0, 0, 0.5], ["Fe", "2h", 0.5, 0.5, 0.2703]], "relaxed_in": "r²SCAN", "starting_structure": "a calculated one from the Alexandria database"}, "values": {"anisotropy_constant_MJ_per_m3": 2.34, "anisotropy_energy_meV_per_magnetic_atom": 0.43, "easy_axis": "c", "direction_is_clear_of_the_k_point_error": true, "orbital_moments_μB": {"spins along c": {"Fe": 0.02}, "spins along a": {"Fe": 0.017}}}, "ground_state": {"method": "r²SCAN", "program": "dft", "energy_above_hull_meV_per_atom": 103, "magnetic_order": "antiferromagnetic"}, "notes_on_the_results": {"notes": ["Spin–orbit coupling is added to the collinear state by second variation. In r²SCAN the spin moments within atomic spheres are Fe ±1.07 μB.", "The easy axis is c. Spins at right angles to it, along a, cost 0.43 meV per magnetic atom more, so K = 2.34 MJ/m³, to within about 0.04 from the k-points and how they are summed.", "In meV per magnetic atom, the energy along a less that along c is made of +0.42 from spin–orbit coupling in second variation with smearing, +0.01 from removing the smearing and −0.01 from the dipolar fields between the atoms (without a sample's shape). Half the change in each element's spin–orbit energy is Sc −0.01, Ta +0.33, Fe +0.09. That splits what two elements cause together equally between them, and would add up to the first part if second order were exact.", "Orbital moments are means over a site's atoms, projected on orthogonalised (Löwdin) atomic orbitals, in second variation, and positive where parallel to the atom's spin.", "The dipolar part is summed over the spin density of the run without spin–orbit coupling. It leaves out each atom's field on itself, taking an atom to be all the points that lie nearest to it.", "In its projected form, r²SCAN sees the spin density only along the direction that is being tested, so a tilt of the spins away from that direction has no exchange field.", "The finest k-mesh has 23,328 points. The directions' energies are summed on it by tetrahedra, which have no smearing but converge more slowly with the k-mesh. The density, the spin and orbital moments and the elements' shares have a Gaussian smearing of 0.1 eV. The PAW data and the cutoff, of 561 eV, are the defaults of the DFT code."]}, "run_times": {"this_property": ["r²SCAN single point (4 atoms, 864 k-points, spin-polarised): 25 s on 4 vCPUs (Intel Xeon).", "NumPy and SciPy, dipolar sum over the spin density: 1 s on 4 vCPUs (Intel Xeon).", "r²SCAN single point with force-theorem magnetic anisotropy, continued from the converged state, 2 runs (4 atoms, 864 k-points, spin-polarised): 2.9 min (6,912-point k-mesh for the non-self-consistent bands) and 7.2 min (23,328-point k-mesh for the non-self-consistent bands) on 4 vCPUs (Intel Xeon).", "Together these used 42 vCPU-minutes."]}}